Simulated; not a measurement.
{"formula": "SrCuMnTe3", "space_group": "P2_1/m", "property": "relaxed structure and formation energy", "method": {"name": "r²SCAN+rVV10", "program": "dft"}, "notes": ["A learned potential took the relaxation's first steps, and DFT finished it. No distortion of lower symmetry was looked for, except any that an order of spins or orbitals brings, so the crystal may be unstable against one.", "The values with spin–orbit coupling rest on a further run, with no atom moved and the spins started along c. All the others leave it out.", "The hull is built from a list of measured and predicted phases of these elements, in the same method. Most of those were relaxed by a learned potential and then loosely by DFT, which in a few left the potential's cell as it was.", "In our tests the cohesive energies of 22 transition metals missed by 0.4 eV per atom on average, and a compound carries its elements' errors in proportion.", "The states at the Fermi level are averaged over about 0.1 eV.", "A label such as Te1 counts that element's sites, in the structure's order.", "Our list of phases has no other structure of this formula, so none was compared.", "r²SCAN+rVV10 can give a metal moments that are too large, or that the real one lacks, and can choose the wrong order."], "values": {"formation_energy_eV_per_atom": -0.826, "energy_above_hull_meV_per_atom": 74, "cohesive_energy_eV_per_atom": 3.67, "band_gap_eV": 0.0, "states_at_fermi_level_per_eV_per_atom": 0.58, "unenhanced_sommerfeld_coefficient_mJ_per_K2_per_mol_of_atoms": 1.36, "density_g_per_cm3": 5.95, "volume_Å3_per_atom": 27.41, "magnetic_order": "ferromagnetic", "kind_of_order_is_decided_in_this_method": true, "net_moment_μB_per_formula_unit": 4.13, "formation_energy_with_spin_orbit_eV_per_atom": -0.823, "band_gap_with_spin_orbit_eV": 0.0, "states_at_fermi_level_with_spin_orbit_per_eV_per_atom": 0.55, "dimensions_of_bonding": 3, "is_polar": false, "nearest_neighbours_Å": {"Cu–Cu": 2.62, "Cu–Te": 2.62, "Mn–Te": 2.79, "Sr–Te": 3.31}, "neighbours": {"Sr": "7 Te at 3.31 to 3.45 Å and 1 Cu at 3.46 Å", "Cu": "2 Cu at 2.62 Å and 4 Te (1 at 2.62, 2 at 2.65 and 1 at 2.68 Å) [CuTe₄ tetrahedron, angles 100 to 120°]", "Mn": "6 Te at 2.79 to 2.86 Å [MnTe₆ octahedron, angles 86 to 94°]", "Te1": "1 Cu at 2.68 Å, 2 Mn at 2.85 Å and 3 Sr (2 at 3.31 and 1 at 3.45 Å)", "Te2": "3 Mn (1 at 2.79 and 2 at 2.86 Å) and 2 Sr at 3.34 Å", "Te3": "3 Cu (1 at 2.62 and 2 at 2.65 Å), 1 Mn at 2.83 Å and 2 Sr at 3.37 Å"}, "shortest_distances_of_other_pairs_Å": {"Cu–Mn": 3.67}, "lowest_mixture_of_other_formulas": [{"formula": "CuMn2Te4", "space_group": "Fd-3m", "share_of_atoms": 0.35, "formation_energy_eV_per_atom": -0.376, "structure_is_by_analogy": true}, {"formula": "SrTe", "space_group": "Fm-3m", "share_of_atoms": 0.333, "formation_energy_eV_per_atom": -2.04, "structure_is_from": "the Materials Project"}, {"formula": "Cu7Te4", "space_group": "P-3m1", "share_of_atoms": 0.183, "formation_energy_eV_per_atom": -0.071, "structure_is_from": "OQMD"}, {"formula": "MnTe", "space_group": "P4/nmm", "share_of_atoms": 0.133, "formation_energy_eV_per_atom": -0.568, "structure_is_from": "our own calculations"}], "energy_above_that_mixture_meV_per_atom": 74}, "structure": {"cell": {"a": 8.686, "b": 4.173, "c": 9.348, "beta": 103.9}, "sites": [["Sr", "2e", 0.186, 0.25, 0.2484], ["Cu", "2e", 0.0654, 0.25, 0.5749], ["Mn", "2e", 0.6691, 0.25, 0.1492], ["Te", "2e", 0.1131, 0.25, 0.8687], ["Te", "2e", 0.5539, 0.25, 0.8433], ["Te", "2e", 0.7592, 0.25, 0.4604]], "relaxed_in": "r²SCAN+rVV10", "before_relaxation": {"source": "a calculated one from the Alexandria database", "space_group": "P2_1/m", "cell": {"a": 8.69, "b": 4.205, "c": 9.425, "beta": 104.4}, "sites": [["Sr", "2e", 0.1855, 0.25, 0.2517], ["Cu", "2e", 0.0667, 0.25, 0.5773], ["Mn", "2e", 0.671, 0.25, 0.1532], ["Te", "2e", 0.1169, 0.25, 0.8711], ["Te", "2e", 0.5544, 0.25, 0.8509], ["Te", "2e", 0.7547, 0.25, 0.4583]]}}, "notes_on_the_results": {"notes": ["Through its 7 Te, Sr shares faces with 2 Sr, edges with 2 Sr, 3 Cu and 4 Mn, and corners with 3 Cu and 6 Mn. Through its 4 Te, Cu shares edges with 3 Sr, 2 Cu and 2 Mn, and corners with 3 Sr, 2 Cu (Cu–Te–Cu 104°) and 1 Mn. Through its 6 Te, Mn shares edges with 4 Sr, 2 Cu and 4 Mn, and corners with 6 Sr and 1 Cu.", "The formation energy is relative to fcc Sr (ferromagnetic in r²SCAN+rVV10, unlike the real metal; the moments lower that metal by about 8 meV per Sr atom), fcc Cu, antiferromagnetic δ-Mn (lower in r²SCAN+rVV10 than its usual form) and trigonal Te.", "The MnTe in the mixture lies 12 meV per atom below its usual form, which is in space group P6_3/mmc (COD 1537607)."], "on_the_method": {"known_error": "On compounds with a large volume per atom in our tests, it missed measured formation enthalpies by 0.06 eV per atom and volumes by 1.7% on average. Its competing phases and elements may have used any of our builds. Put on one zero, their energies agreed within 0.13 meV per atom in nine of ten, but about one magnetic run in fifty ended in another state."}}, "run_times": {"relaxation_and_ground_state": ["The learned potential PET-OMat, first guess at the structure, which DFT may not use (12 atoms): 8 s on 4 vCPUs (Intel Xeon).", "r²SCAN+rVV10 single point (12 atoms, 36 k-points, spin-polarised): 26 s on 4 vCPUs (AMD EPYC).", "r²SCAN+rVV10 single point, 18 runs (spin-polarised): from 11 s (12 atoms, 160 k-points, light settings) to 95 s (48 atoms, 80 k-points) on 16 vCPUs (AMD EPYC), summing to 11 min.", "r²SCAN+rVV10 relaxation, 3 runs (spin-polarised): from 36 s (12 atoms, 120 k-points, 6 steps) to 1.8 min (48 atoms, 30 k-points, 5 steps) on 16 vCPUs (AMD EPYC), summing to 3.2 min.", "r²SCAN+rVV10 single point with band energies, 2 runs (12 atoms, 320 k-points, spin-polarised): 37 s (bands at 15 k-points) and 59 s (bands at 222 k-points) on 16 vCPUs (AMD EPYC).", "r²SCAN+rVV10 single point with density of states (12 atoms, 70 k-points, 560-point k-mesh for the density of states, spin-polarised): 22 s on 16 vCPUs (AMD EPYC).", "r²SCAN+rVV10+SOC single point with density of states (12 atoms, 70 k-points, 560-point k-mesh for the density of states): 2.1 min on 16 vCPUs (AMD EPYC).", "Together these used 4.8 vCPU-hours."]}}